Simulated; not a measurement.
{"formula": "La2Au3ZnGe4", "space_group": "P-4m2", "property": "Bader charges", "method": {"name": "r²SCAN, with Bader's analysis of the density", "program": "our DFT code", "known_error": "In our tests on over 100 crystals, our DFT code's and VASP's mean charges of an element differed by 0.01 e in the median, and by about 0.3 e at most, in perchlorates, where our DFT code's match a calculation with all the electrons."}, "notes": ["Sites are numbered by element in the order of the structure's list, and are given only where an element's atoms differ by 0.05 e or more.", "A Bader charge is not an oxidation state: in a salt it's usually smaller, and in an alloy it also counts how the atoms share the space.", "Our own script averages the atoms' charges, and gives any maximum of the density on a bond between two like atoms of a non-metal or metalloid to those atoms.", "Electrons between the atoms, as in an electride, count as an atom's unless the density has a maximum there.", "The values leave out spin–orbit coupling."], "values": {"mean_charges_e": {"La": 1.62, "Au": -1.0, "Zn": 0.14, "Ge": -0.09}, "charges_of_unlike_sites_e": {"Au1": -0.92, "Au2": -1.04, "Ge1": 0.1, "Ge2": 0.11, "Ge3": -0.29}, "mean_basin_volumes_Å3": {"La": 22.6, "Au": 24.0, "Zn": 15.8, "Ge": 18.7}}, "structure": {"cell": {"a": 4.441, "c": 10.532}, "sites": [["La", "2g", 0, 0.5, 0.2465], ["Au", "1a", 0, 0, 0], ["Au", "2g", 0, 0.5, 0.6298], ["Zn", "1b", 0.5, 0.5, 0], ["Ge", "1c", 0.5, 0.5, 0.5], ["Ge", "1d", 0, 0, 0.5], ["Ge", "2g", 0, 0.5, 0.8688]], "relaxed_in": "r²SCAN", "starting_structure": "a calculated one from the Alexandria database"}, "ground_state": {"method": "r²SCAN", "program": "our DFT code", "energy_above_hull_meV_per_atom": 9, "magnetic_order": "none"}, "run_times": {"this_property": ["Our DFT code, r²SCAN single point with Bader charges (10 atoms, 432 k-points): 43 s on 4 vCPUs (AMD EPYC)."]}}